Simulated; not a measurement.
{"material": "amorphous Si₇₁Ba₁₉P₁₀ oxide", "nominal_atomic_percent": {"Ba": 6.64, "O": 65.03, "P": 3.5, "Si": 24.83}, "how_its_cells_were_made": "The learned potential PET-MAD-S 1.6 cooled 6 melts of about 101 atoms (starting temperature 3800 to 4500 K) at 83 to 99 K/ps, with its pressure corrected to DFT's, to 45% of their starting temperature, and then to 300 K in a few ps. VASP, in r²SCAN+rVV10 without spin, then relaxed each glass's atoms and volume at 0 K. Springs kept the hot anions from pairing. So fast a quench leaves more disorder than a real glass has, and the composition may really crystallise or unmix.", "cell": "Number 5 of 6. One cell's values scatter about the glass's.", "atoms_in_the_cell": {"Ba": 6, "O": 66, "P": 4, "Si": 25}, "structure": {"method": "A learned potential's quench, last relaxed in r²SCAN+rVV10 by our DFT code.", "cubic_cell_side_angstrom": 11.354, "positions_angstrom": {"Ba": [[7.9, 6.05, 2.99], [7.89, 9.27, 5.83], [0.55, 4.65, 3.05], [3.12, 7.86, 1.49], [2.21, 7.51, 9.25], [7.02, 8.92, 10.23]], "O": [[2.67, 5.91, 3.96], [9.68, 7.9, 4.03], [3.27, 1.05, 5.59], [5.44, 2.01, 4.53], [4.01, 8.08, 3.97], [8.39, 3.83, 6.55], [9.53, 4.63, 4.22], [4.32, 1.04, 1.74], [2.1, 7.84, 5.54], [5.37, 4.92, 10.5], [2.96, 5.69, 11.19], [10.95, 9.59, 2.62], [8.63, 1.79, 8.16], [2.96, 10.09, 6.58], [0.62, 7.33, 3.0], [0.38, 0.72, 2.67], [9.79, 4.0, 10.28], [4.23, 3.76, 1.29], [1.22, 3.04, 7.38], [6.73, 6.38, 8.77], [7.75, 0.72, 5.34], [10.06, 2.3, 5.4], [5.45, 11.06, 11.03], [3.76, 9.13, 10.48], [2.18, 2.19, 0.91], [6.83, 0.82, 1.66], [3.06, 0.39, 10.59], [7.55, 9.5, 1.29], [5.39, 11.29, 6.26], [3.75, 3.71, 5.72], [0.44, 9.33, 6.71], [8.48, 8.04, 8.2], [9.87, 4.88, 1.45], [8.32, 2.79, 0.79], [7.0, 3.8, 8.82], [4.68, 4.92, 7.93], [5.87, 7.64, 1.46], [9.95, 7.6, 1.57], [0.23, 5.25, 8.79], [0.85, 7.87, 11.35], [10.04, 11.21, 4.49], [1.22, 1.9, 9.66], [3.08, 2.65, 3.42], [10.93, 2.54, 0.88], [3.14, 1.27, 7.95], [8.64, 1.9, 3.25], [7.37, 10.73, 8.46], [2.19, 5.38, 7.17], [5.27, 10.02, 2.14], [6.32, 2.28, 6.93], [9.93, 9.2, 10.94], [10.01, 6.66, 10.46], [6.87, 8.59, 3.56], [9.06, 5.61, 8.29], [9.56, 0.18, 9.88], [4.14, 6.42, 5.89], [3.46, 3.14, 10.26], [0.27, 11.3, 0.15], [7.64, 6.53, 6.38], [4.44, 10.69, 8.49], [9.45, 0.45, 1.34], [11.0, 4.68, 6.28], [9.71, 10.81, 7.4], [0.27, 10.05, 9.17], [1.28, 10.28, 4.46], [0.69, 0.55, 7.35]], "P": [[10.66, 8.06, 2.91], [6.46, 8.89, 2.14], [3.25, 7.06, 4.73], [8.01, 6.67, 7.81]], "Si": [[4.13, 10.63, 10.07], [0.79, 4.57, 7.41], [3.87, 0.06, 7.01], [10.63, 7.8, 0.07], [9.7, 3.91, 5.61], [5.49, 0.04, 1.27], [9.14, 1.22, 4.63], [3.71, 5.02, 6.64], [9.71, 3.62, 0.52], [3.5, 2.41, 1.87], [8.69, 0.2, 8.5], [11.28, 10.53, 7.65], [1.77, 9.43, 5.75], [7.62, 2.91, 7.63], [0.01, 10.81, 3.62], [10.11, 5.37, 9.51], [8.26, 1.47, 1.73], [6.22, 1.21, 5.72], [3.85, 2.32, 4.84], [1.6, 1.66, 8.08], [10.99, 0.96, 1.23], [10.69, 10.52, 10.43], [3.93, 4.44, 11.16], [2.49, 1.88, 10.67], [5.91, 4.95, 9.0]]}}, "density": {"method": "The volume that VASP's r²SCAN+rVV10 gave after the learned potential's quench.", "known_error": "It was 4% from the measured density (root mean square) in 45 oxide glasses and dense films.", "g_per_cm3": 3.07}, "thermal_conductivity": {"method": "Calculated by the harmonic theory of Allen and Feldman, in r²SCAN+rVV10 without spin, by our plane-wave PAW DFT code. That relaxed the cell's atoms again at its volume, to 0.003 eV/Å, and found its force constants by perturbation theory, at 500 eV and Γ. They were interpolated to 4×4×4 wavevectors, with the long-ranged forces of the Born charges. A mode's diffusivity sums its couplings to the others by the heat flux, and we gave that sum's delta function a Gaussian's standard deviation of 1.4 meV, which is four spacings of the lower half of the modes. The modes have Bose–Einstein statistics, and the structure is frozen at every temperature. Anharmonicity, the long free paths of sound waves, any electrons' heat and a film's interfaces are left out.", "known_error": "It usually reads low, and it failed its check on films. For about 55 bulk oxide glasses at room temperature, it gave a median 0.8 of the measured value, and 0.65 to 1.1 for eight in ten. About a quarter of those were measured as diffusivities, which we multiplied by our own heat capacities. For 19 oxide and nitride films the median was 0.8 too, but that range was 0.5 to 1.6, and it predicted the changes between one laboratory's films no better than assuming none. In–Zn and In–Ga–Zn oxides read 0.45 to 0.75, and no oxide of Hf or Zr could be checked. Other temperatures are nearly unchecked, and the cold values can be much lower still, as Si₃N₄'s was at 100 K.", "at_300_k_w_per_m_k": 0.663, "along_x_y_and_z_at_300_k_w_per_m_k": [0.668, 0.593, 0.728], "by_temperature_w_per_m_k": {"100 K": 0.34, "150 K": 0.461, "200 K": 0.548, "250 K": 0.613, "300 K": 0.663, "400 K": 0.735, "500 K": 0.781, "600 K": 0.812}}, "dielectric_response": {"method": "Perturbation theory in r²SCAN+rVV10 by our DFT code, on a shifted 2×2×2 mesh, with the ions' part from the harmonic modes at Γ. One soft mode can dominate that part in a cell.", "known_error": "These weren't themselves checked against measurements. In 356 oxide cells both constants were a median 2% above those of a method in VASP, whose static constant erred by about 25% against measured oxides. That one was 1.6 to 1.8 times too high for five of nine films with much La or Zr, and only 0.4 to 0.6 of the four highest measured constants, those of Nb₂O₅, SrTa₂O₆, LaLuO₃ and a bismuth borate.", "electronic_dielectric_constant": 2.43, "static_dielectric_constant": 6.46, "mean_born_charges_e": {"Ba": 2.6, "O": -1.67, "P": 3.26, "Si": 3.25}}, "run_times": ["r²SCAN+rVV10 relaxation, perturbation theory with a field and Allen–Feldman sums in our DFT code (101 atoms): 445 s on 16 vCPUs (AMD EPYC)."]}